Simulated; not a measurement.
{"formula": "BaSb2Te4", "space_group": "Cmcm", "property": "relaxed structure and formation energy", "method": {"name": "r²SCAN+rVV10", "program": "dft"}, "notes": ["A learned potential took the relaxation's first steps, and DFT finished it. No distortion of lower symmetry was looked for, except any that an order of spins or orbitals brings, so the crystal may be unstable against one.", "The hull is built from a list of measured and predicted phases of these elements, in the same method. Most of those were relaxed by a learned potential and then loosely by DFT, which in a few left the potential's cell as it was.", "A label such as Te1 counts that element's sites, in the structure's order.", "The formation energy is relative to bcc Ba, rhombohedral Sb and trigonal Te.", "Our list of phases has no other structure of this formula, so none was compared.", "Without spin–orbit coupling, a narrow gap in r²SCAN+rVV10 of a compound of Sb, Te, Hg or Tl can be too wide as well as too narrow.", "With spin–orbit coupling a gap in r²SCAN+rVV10 is usually too narrow, so it needn't be nearer the real one than the gap without."], "caution": "Some of these results are doubtful; see the notes after them.", "structure": {"cell": {"a": 4.469, "b": 14.437, "c": 15.319}, "sites": [["Ba", "4c", 0, 0.108, 0.25], ["Sb", "8f", 0, 0.3651, 0.0664], ["Te", "4a", 0, 0, 0], ["Te", "4c", 0, 0.4335, 0.25], ["Te", "8f", 0, 0.2694, 0.6117]], "relaxed_in": "r²SCAN+rVV10", "before_relaxation": {"source": "a calculated one from the Alexandria database", "space_group": "Cmcm", "cell": {"a": 4.517, "b": 14.593, "c": 15.538}, "sites": [["Ba", "4c", 0, 0.1088, 0.25], ["Sb", "8f", 0, 0.3657, 0.0672], ["Te", "4a", 0, 0, 0], ["Te", "4c", 0, 0.435, 0.25], ["Te", "8f", 0, 0.2693, 0.6099]]}}, "values": {"formation_energy_eV_per_atom": -0.633, "energy_above_hull_meV_per_atom": 67, "cohesive_energy_eV_per_atom": 3.18, "band_gap_eV": 0.26, "gap_is_direct": true, "least_direct_gap_eV": 0.26, "density_g_per_cm3": 5.99, "volume_Å3_per_atom": 35.3, "magnetic_order": "none", "formation_energy_with_spin_orbit_eV_per_atom": -0.624, "band_gap_with_spin_orbit_eV": 0.0, "states_at_fermi_level_with_spin_orbit_per_eV_per_atom": 0.007, "dimensions_of_bonding": 3, "is_polar": false, "nearest_neighbours_Å": {"Sb–Te": 2.98, "Ba–Te": 3.37}, "neighbours": {"Ba": "8 Te (2 at 3.37, 4 at 3.55 and 2 at 4.13 Å) [1 more Te at 4.70 Å]", "Sb": "6 Te at 2.98 to 3.13 Å [SbTe₆ octahedron, angles 85 to 96°]", "Te1": "4 Sb at 3.13 Å and 2 Ba at 4.13 Å", "Te2": "2 Sb at 2.98 Å (141° apart) and 2 Ba at 3.37 Å", "Te3": "3 Sb (2 at 3.04 and 1 at 3.06 Å) and 2 Ba at 3.55 Å"}, "lowest_mixture_of_other_formulas": [{"formula": "BaSbTe3", "space_group": "P2_12_12_1", "share_of_atoms": 0.714, "formation_energy_eV_per_atom": -0.937, "structure_is_from": "the Materials Project"}, {"formula": "Sb8Te9", "space_group": "R-3m", "share_of_atoms": 0.27, "formation_energy_eV_per_atom": -0.115}, {"formula": "Sb", "share_of_atoms": 0.016}], "energy_above_that_mixture_meV_per_atom": 67}, "notes_on_the_results": {"notes": ["The values with spin–orbit coupling rest on a further run, with no atom moved. All the others leave it out. The states at the Fermi level that it has with the coupling are averaged over about 0.1 eV, and the mesh of k-points doesn't resolve so few.", "With a gap as narrow as this crystal's, r²SCAN+rVV10 can put the wrong valley lowest, as it does in Ge.", "Through its 8 Te, Ba shares faces with 2 Ba, edges with 10 Sb, and corners with 2 Ba and 4 Sb. Through its 6 Te, Sb shares edges with 5 Ba and 5 Sb, and corners with 2 Ba and 3 Sb (Sb–Te–Sb 141 to 180°).", "No moments survive from a start with parallel spins.", "The band gap is direct, at the zone-boundary point k = (0, 1, 0). Here k is in the reciprocal axes of the conventional cell.", "With spin–orbit coupling any gap is at most 0.03 eV."], "on_the_method": {"known_error": "On compounds with a large volume per atom in our tests, it missed measured formation enthalpies by 0.06 eV per atom and volumes by 1.7% on average. Its competing phases and elements may have used any of our builds. Put on one zero, their energies agreed within 0.13 meV per atom in nine of ten, but about one magnetic run in fifty ended in another state."}}, "run_times": {"relaxation_and_ground_state": ["The learned potential PET-MAD, first guess at the structure, which DFT may not use (14 atoms): 11 s on 4 vCPUs (AMD EPYC).", "r²SCAN+rVV10 single point, 4 runs (14 atoms, 24 k-points): from 13 s (light settings) to 26 s (spin-polarised) on 4 vCPUs (AMD EPYC), summing to 76 s.", "r²SCAN+rVV10 relaxation, 2 runs (14 atoms): 17 s (80 k-points, 4 steps) and 18 s (48 k-points, 7 steps) on 16 vCPUs (AMD EPYC).", "r²SCAN+rVV10 single point with band energies, 2 runs (14 atoms, 48 k-points): 11 s (bands at 28 k-points) and 22 s (bands at 70 k-points) on 16 vCPUs (AMD EPYC).", "r²SCAN+rVV10+SOC single point with band energies (14 atoms, 24 k-points, bands at 9 k-points): 21 s on 16 vCPUs (AMD EPYC).", "r²SCAN+rVV10+SOC single point with density of states (14 atoms, 40 k-points, 320-point k-mesh for the density of states): 7.1 min on 16 vCPUs (AMD EPYC).", "Together these used 2.4 vCPU-hours."]}}